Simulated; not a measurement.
{"formula": "Cs(NH3)NH2", "space_group": "Pnma", "property": "elastic stiffness", "method": {"name": "r²SCAN, from the stresses under strains of about 1% with the atoms relaxed, at 0 K", "program": "dft", "known_error": "In our tests of r²SCAN on semiconductors and insulators without moments, the bulk modulus was typically 6% from the measured one (167 crystals), and the shear modulus 4%, mostly too high (57)."}, "notes": ["The constants are the independent ones, in Voigt's notation, with x along a and y in the plane of a and b.", "The first three moduli are a polycrystal's, as Hill's means of Reuss's and Voigt's bounds, and they give the sound speeds and the Debye temperature. The hydrostatic bulk modulus is a single crystal's, in the limit of zero pressure. The minimum conductivity is Cahill's estimate of what vibrations alone would carry in the same solid fully disordered, at high temperature, and isn't the crystal's.", "An elastically stable crystal can still have unstable vibrations.", "The remaining notes are on the crystal's structure and ground state.", "The gap in r²SCAN is typically 20 to 30% too narrow, by our tests."], "caution": "The crystal's structure or ground state is in some doubt; see the notes after the results.", "structure": {"cell": {"a": 7.167, "b": 5.336, "c": 9.915}, "sites": [["Cs", "4c", 0.2205, 0.25, 0.071], ["N", "4c", 0.1426, 0.25, 0.376], ["N", "4c", 0.4945, 0.25, 0.7398], ["H", "4c", 0.1252, 0.25, 0.4784], ["H", "4c", 0.1362, 0.25, 0.756], ["H", "4c", 0.2849, 0.25, 0.3667], ["H", "8d", 0.0488, 0.5933, 0.2928]], "relaxed_in": "r²SCAN", "starting_structure": "a calculated one from the Materials Project"}, "values": {"bulk_modulus_GPa": 14.1, "shear_modulus_GPa": 6.4, "young_modulus_GPa": 16.7, "poisson_ratio": 0.3, "elastically_stable": true, "elastic_constants_GPa": {"C11": 18.3, "C12": 10.2, "C13": 7.3, "C22": 28.4, "C23": 10.3, "C33": 28.2, "C44": 6.6, "C55": 7.3, "C66": 3.9}, "density_g_per_cm3": 2.91, "hydrostatic_bulk_modulus_GPa": 13.7, "bulk_modulus_bounds_GPa": [13.7, 14.5], "shear_modulus_bounds_GPa": [6.1, 6.7], "universal_anisotropy_index": 0.55, "bulk_over_shear_modulus": 2.2, "young_moduli_along_x_y_z_GPa": [14.1, 21.2, 23.6], "linear_compressibilities_along_x_y_z_per_TPa": [38.8, 13.9, 20.3], "longitudinal_sound_speed_km_per_s": 2.79, "transverse_sound_speed_km_per_s": 1.48, "mean_sound_speed_km_per_s": 1.66, "debye_temperature_K": 217, "minimum_lattice_thermal_conductivity_W_per_m_K": 0.62}, "ground_state": {"method": "r²SCAN", "program": "dft", "energy_above_hull_meV_per_atom": 0, "magnetic_order": "none"}, "notes_on_the_results": {"notes": ["The remaining notes are on the crystal's structure and ground state.", "Learned potentials relaxed some other structures of this formula and put them higher, and DFT didn't calculate them, so one may still be lower."]}, "run_times": {"this_property": ["r²SCAN relaxation in a fixed cell for the elastic constants, 7 runs (32 atoms, 48 k-points): from 11 s (3 steps) to 18 s (6 steps) on 16 vCPUs (AMD EPYC), summing to 1.8 min."]}}